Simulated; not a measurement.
{"material": "amorphous Al₀.₇La₀.₃O₁.₅ on GaN", "family": "amorphous insulators on GaN and silicon carbide", "design": {"channel": "GaN", "host": "Al", "guest": "La", "share": 0.3, "nitrogen": 0}, "what": "one periodic stack of amorphous Al₀.₇La₀.₃O₁.₅ and GaN(0001), with two interfaces", "formula": "Al32Ga120La14H18N120O78", "method": "Quenched from the melt with the learned potential PET-MAD, and partly relaxed in r²SCAN with the channel's inner planes held. The barriers use this stack's line-up, HSE06 edges for the channel, and dielectric-dependent PBE0 edges for the vibrating glass. The channel is two mirrored halves, whose backs are capped with hydrogen and face each other across a gap.", "check_against_measurements": {"summary": "Barriers for holes were compared with 18 photoemission values from three groups, mostly of simple oxides on GaN. A change of insulator within one group's values was 0.63 eV off, against 1.03 eV for predicting no change, but among the metal oxides alone it was hardly better than predicting no change. Barriers for electrons failed the same check (1.6 eV off, no better than no change), and oxynitrides, the interface's own dipole and the other properties are unchecked.", "properties": {"barrier for holes": {"bar": "missed, with an error in a change of 0.63 eV, where 0.5 was allowed and predicting no change gives 1.03", "least_change_taken_as_resolved": "0.65 eV"}}, "failed": {"barrier for electrons": "an error in a change of 1.63 eV, against a bar of 0.50 and 1.60 for predicting no change"}}, "known_limit": "Against 12 measured cases on GaN and SiC, ten of this method's conduction edges were within about 0.8 eV, as often high as low. MgO's was about 3 eV too low, and that of an oxide of Al and Ti 1.5 eV too high. So a change in the barrier for electrons between insulators was no better than predicting none.", "caveats": ["By our own rule, a cell is partly crystallised if its cations' strongest Bragg peak is over half a perfect crystal's. Glassy ones have 0.15 to 0.4 of it, and some lie between.", "The hybrid's gaps of these glasses can miss those of real films by about 2 eV either way. Silica's is 9.9 eV against a measured 8.9 (Afanas'ev and Stesmans, 2000), and MgO's barriers on GaN are 2.3 eV for holes and 0.1 for electrons, against a measured 1.2 and 2.8 (Supardan and colleagues, 2019)."], "against_photoemission": "This very pair wasn't compared. In the check's Al₂O₃ on GaN, the insulator's conduction edge over the channel's valence edge is 0.13 eV above the median of 3 series of measurements (whose values span 0.8 eV), and the barrier for holes is within 0.1 eV of the median of 2 series of measurements (whose values span 0.8 eV). This design may miss by another amount.", "quench_ps": 13.8, "partly_crystallised": false, "strongest_bragg_peak_of_the_cations": 0.303, "barriers_ev": {"electrons": 2.362, "holes": 0.969}, "r2scan_gap_at_one_k_point_ev": 1.96, "largest_force_left_ev_angstrom": 0.099, "structure_from_learned_potential": {"lattice_angstrom": [[9.567, 5.524, 0.0], [-9.567, 5.524, 0.0], [0.0, 0.0, 46.455]], "sites_fractional": [["Ga", 0.003, 0.5026, 0.6014], ["Ga", 0.1671, 0.8318, 0.6032], ["Ga", 0.0025, 0.9966, 0.6067], ["Ga", 0.169, 0.3322, 0.5961], ["Ga", 0.3384, 0.668, 0.6049], ["Ga", 0.3336, 0.1606, 0.6058], ["Ga", 0.5048, 0.497, 0.602], ["Ga", 0.6691, 0.8319, 0.6026], ["Ga", 0.4992, 0.9985, 0.6036], ["Ga", 0.6756, 0.3274, 0.6042], ["Ga", 0.8376, 0.666, 0.604], ["Ga", 0.8385, 0.1644, 0.603], ["N", 0.1723, 0.6672, 0.5902], ["N", 0.3327, 0.9967, 0.5894], ["N", 0.1667, 0.1639, 0.5904], ["N", 0.3365, 0.5002, 0.5897], ["N", 0.5022, 0.8333, 0.5898], ["N", 0.5043, 0.3267, 0.5919], ["N", 0.6712, 0.6656, 0.5893], ["N", 0.8388, 0.9984, 0.5908], ["N", 0.6709, 0.1621, 0.5897], ["N", 0.833, 0.4966, 0.5892], ["N", 0.0018, 0.8339, 0.5899], ["N", 0.0028, 0.3346, 0.589], ["Ga", 0.1683, 0.6677, 0.548], ["Ga", 0.3332, 0.9994, 0.548], ["Ga", 0.1665, 0.1636, 0.5477], ["Ga", 0.3353, 0.5024, 0.5471], ["Ga", 0.5003, 0.8338, 0.5481], ["Ga", 0.5005, 0.3313, 0.5487], ["Ga", 0.6682, 0.6672, 0.5477], ["Ga", 0.8344, 0.9995, 0.5483], ["Ga", 0.6666, 0.1659, 0.5479], ["Ga", 0.8323, 0.4996, 0.5476], ["Ga", 0.0001, 0.8335, 0.5482], ["Ga", 0.9987, 0.3334, 0.5466], ["N", 0.0, 0.5, 0.5343], ["N", 0.1667, 0.8333, 0.5343], ["N", 0.0, 0.0, 0.5343], ["N", 0.1667, 0.3333, 0.5343], ["N", 0.3333, 0.6667, 0.5343], ["N", 0.3333, 0.1667, 0.5343], ["N", 0.5, 0.5, 0.5343], ["N", 0.6667, 0.8333, 0.5343], ["N", 0.5, 0.0, 0.5343], ["N", 0.6667, 0.3333, 0.5343], ["N", 0.8333, 0.6667, 0.5343], ["N", 0.8333, 0.1667, 0.5343], ["Ga", 0.0, 0.5, 0.4922], ["Ga", 0.1667, 0.8333, 0.4922], ["Ga", 0.0, 0.0, 0.4922], ["Ga", 0.1667, 0.3333, 0.4922], ["Ga", 0.3333, 0.6667, 0.4922], ["Ga", 0.3333, 0.1667, 0.4922], ["Ga", 0.5, 0.5, 0.4922], ["Ga", 0.6667, 0.8333, 0.4922], ["Ga", 0.5, 0.0, 0.4922], ["Ga", 0.6667, 0.3333, 0.4922], ["Ga", 0.8333, 0.6667, 0.4922], ["Ga", 0.8333, 0.1667, 0.4922], ["N", 0.1667, 0.6667, 0.4784], ["N", 0.3333, 1.0, 0.4784], ["N", 0.1667, 0.1667, 0.4784], ["N", 0.3333, 0.5, 0.4784], ["N", 0.5, 0.8333, 0.4784], ["N", 0.5, 0.3333, 0.4784], ["N", 0.6667, 0.6667, 0.4784], ["N", 0.8333, 1.0, 0.4784], ["N", 0.6667, 0.1667, 0.4784], ["N", 0.8333, 0.5, 0.4784], ["N", 0.0, 0.8333, 0.4784], ["N", 1.0, 0.3333, 0.4784], ["Ga", 0.1667, 0.6667, 0.4363], ["Ga", 0.3333, 1.0, 0.4363], ["Ga", 0.1667, 0.1667, 0.4363], ["Ga", 0.3333, 0.5, 0.4363], ["Ga", 0.5, 0.8333, 0.4363], ["Ga", 0.5, 0.3333, 0.4363], ["Ga", 0.6667, 0.6667, 0.4363], ["Ga", 0.8333, 1.0, 0.4363], ["Ga", 0.6667, 0.1667, 0.4363], ["Ga", 0.8333, 0.5, 0.4363], ["Ga", 0.0, 0.8333, 0.4363], ["Ga", 1.0, 0.3333, 0.4363], ["N", 0.0, 0.5, 0.4225], ["N", 0.1667, 0.8333, 0.4225], ["N", 0.0, 0.0, 0.4225], ["N", 0.1667, 0.3333, 0.4225], ["N", 0.3333, 0.6667, 0.4225], ["N", 0.3333, 0.1667, 0.4225], ["N", 0.5, 0.5, 0.4225], ["N", 0.6667, 0.8333, 0.4225], ["N", 0.5, 0.0, 0.4225], ["N", 0.6667, 0.3333, 0.4225], ["N", 0.8333, 0.6667, 0.4225], ["N", 0.8333, 0.1667, 0.4225], ["Ga", 0.0, 0.5, 0.3803], ["Ga", 0.1667, 0.8333, 0.3803], ["Ga", 0.0, 0.0, 0.3803], ["Ga", 0.1667, 0.3333, 0.3803], ["Ga", 0.3333, 0.6667, 0.3803], ["Ga", 0.3333, 0.1667, 0.3803], ["Ga", 0.5, 0.5, 0.3803], ["Ga", 0.6667, 0.8333, 0.3803], ["Ga", 0.5, 0.0, 0.3803], ["Ga", 0.6667, 0.3333, 0.3803], ["Ga", 0.8333, 0.6667, 0.3803], ["Ga", 0.8333, 0.1667, 0.3803], ["N", 0.1667, 0.6667, 0.3666], ["N", 0.3333, 1.0, 0.3666], ["N", 0.1667, 0.1667, 0.3666], ["N", 0.3333, 0.5, 0.3666], ["N", 0.5, 0.8333, 0.3666], ["N", 0.5, 0.3333, 0.3666], ["N", 0.6667, 0.6667, 0.3666], ["N", 0.8333, 1.0, 0.3666], ["N", 0.6667, 0.1667, 0.3666], ["N", 0.8333, 0.5, 0.3666], ["N", 0.0, 0.8333, 0.3666], ["N", 1.0, 0.3333, 0.3666], ["H", 0.3333, 1.0, 0.3446], ["H", 0.1667, 0.1667, 0.3446], ["H", 0.3333, 0.5, 0.3446], ["H", 0.5, 0.8333, 0.3446], ["H", 0.6667, 0.6667, 0.3446], ["H", 0.6667, 0.1667, 0.3446], ["H", 0.8333, 0.5, 0.3446], ["H", 0.0, 0.8333, 0.3446], ["H", 1.0, 0.3333, 0.3446], ["Ga", 0.9992, 0.5012, 0.0006], ["Ga", 0.1679, 0.8356, 0.9989], ["Ga", 0.001, 0.0045, 0.0025], ["Ga", 0.169, 0.3391, 0.0026], ["Ga", 0.3331, 0.669, 0.9988], ["Ga", 0.33, 0.1641, 0.0016], ["Ga", 0.499, 0.4999, 0.9992], ["Ga", 0.6655, 0.8317, 0.9988], ["Ga", 0.505, 0.0053, 0.9979], ["Ga", 0.6661, 0.3367, 0.0012], ["Ga", 0.8352, 0.6715, 0.9987], ["Ga", 0.8355, 0.1686, 0.0039], ["N", 0.1677, 0.6692, 0.0137], ["N", 0.3362, 0.999, 0.0132], ["N", 0.1685, 0.1708, 0.0155], ["N", 0.337, 0.5065, 0.0137], ["N", 0.5006, 0.8364, 0.0121], ["N", 0.4991, 0.3329, 0.0141], ["N", 0.666, 0.6661, 0.0132], ["N", 0.8296, 0.9975, 0.0145], ["N", 0.6675, 0.1707, 0.014], ["N", 0.8318, 0.5033, 0.0133], ["N", 0.0022, 0.8363, 0.0134], ["N", 0.0001, 0.3373, 0.0156], ["Ga", 0.1673, 0.6672, 0.0556], ["Ga", 0.3339, 0.9992, 0.0555], ["Ga", 0.1672, 0.1673, 0.0569], ["Ga", 0.3346, 0.5017, 0.0559], ["Ga", 0.5001, 0.8338, 0.055], ["Ga", 0.4999, 0.3337, 0.0561], ["Ga", 0.6667, 0.6665, 0.0553], ["Ga", 0.8323, 0.9986, 0.0565], ["Ga", 0.6658, 0.1667, 0.0562], ["Ga", 0.8334, 0.5009, 0.0557], ["Ga", 0.0005, 0.833, 0.0557], ["Ga", 0.0004, 0.3347, 0.057], ["N", 0.0, 0.5, 0.0697], ["N", 0.1667, 0.8333, 0.0697], ["N", 0.0, 0.0, 0.0697], ["N", 0.1667, 0.3333, 0.0697], ["N", 0.3333, 0.6667, 0.0697], ["N", 0.3333, 0.1667, 0.0697], ["N", 0.5, 0.5, 0.0697], ["N", 0.6667, 0.8333, 0.0697], ["N", 0.5, 0.0, 0.0697], ["N", 0.6667, 0.3333, 0.0697], ["N", 0.8333, 0.6667, 0.0697], ["N", 0.8333, 0.1667, 0.0697], ["Ga", 0.0, 0.5, 0.1118], ["Ga", 0.1667, 0.8333, 0.1118], ["Ga", 0.0, 0.0, 0.1118], ["Ga", 0.1667, 0.3333, 0.1118], ["Ga", 0.3333, 0.6667, 0.1118], ["Ga", 0.3333, 0.1667, 0.1118], ["Ga", 0.5, 0.5, 0.1118], ["Ga", 0.6667, 0.8333, 0.1118], ["Ga", 0.5, 0.0, 0.1118], ["Ga", 0.6667, 0.3333, 0.1118], ["Ga", 0.8333, 0.6667, 0.1118], ["Ga", 0.8333, 0.1667, 0.1118], ["N", 0.1667, 0.6667, 0.1256], ["N", 0.3333, 1.0, 0.1256], ["N", 0.1667, 0.1667, 0.1256], ["N", 0.3333, 0.5, 0.1256], ["N", 0.5, 0.8333, 0.1256], ["N", 0.5, 0.3333, 0.1256], ["N", 0.6667, 0.6667, 0.1256], ["N", 0.8333, 1.0, 0.1256], ["N", 0.6667, 0.1667, 0.1256], ["N", 0.8333, 0.5, 0.1256], ["N", 0.0, 0.8333, 0.1256], ["N", 1.0, 0.3333, 0.1256], ["Ga", 0.1667, 0.6667, 0.1677], ["Ga", 0.3333, 1.0, 0.1677], ["Ga", 0.1667, 0.1667, 0.1677], ["Ga", 0.3333, 0.5, 0.1677], ["Ga", 0.5, 0.8333, 0.1677], ["Ga", 0.5, 0.3333, 0.1677], ["Ga", 0.6667, 0.6667, 0.1677], ["Ga", 0.8333, 1.0, 0.1677], ["Ga", 0.6667, 0.1667, 0.1677], ["Ga", 0.8333, 0.5, 0.1677], ["Ga", 0.0, 0.8333, 0.1677], ["Ga", 1.0, 0.3333, 0.1677], ["N", 0.0, 0.5, 0.1815], ["N", 0.1667, 0.8333, 0.1815], ["N", 0.0, 0.0, 0.1815], ["N", 0.1667, 0.3333, 0.1815], ["N", 0.3333, 0.6667, 0.1815], ["N", 0.3333, 0.1667, 0.1815], ["N", 0.5, 0.5, 0.1815], ["N", 0.6667, 0.8333, 0.1815], ["N", 0.5, 0.0, 0.1815], ["N", 0.6667, 0.3333, 0.1815], ["N", 0.8333, 0.6667, 0.1815], ["N", 0.8333, 0.1667, 0.1815], ["Ga", 0.0, 0.5, 0.2236], ["Ga", 0.1667, 0.8333, 0.2236], ["Ga", 0.0, 0.0, 0.2236], ["Ga", 0.1667, 0.3333, 0.2236], ["Ga", 0.3333, 0.6667, 0.2236], ["Ga", 0.3333, 0.1667, 0.2236], ["Ga", 0.5, 0.5, 0.2236], ["Ga", 0.6667, 0.8333, 0.2236], ["Ga", 0.5, 0.0, 0.2236], ["Ga", 0.6667, 0.3333, 0.2236], ["Ga", 0.8333, 0.6667, 0.2236], ["Ga", 0.8333, 0.1667, 0.2236], ["N", 0.1667, 0.6667, 0.2374], ["N", 0.3333, 1.0, 0.2374], ["N", 0.1667, 0.1667, 0.2374], ["N", 0.3333, 0.5, 0.2374], ["N", 0.5, 0.8333, 0.2374], ["N", 0.5, 0.3333, 0.2374], ["N", 0.6667, 0.6667, 0.2374], ["N", 0.8333, 1.0, 0.2374], ["N", 0.6667, 0.1667, 0.2374], ["N", 0.8333, 0.5, 0.2374], ["N", 0.0, 0.8333, 0.2374], ["N", 1.0, 0.3333, 0.2374], ["H", 0.3333, 1.0, 0.2594], ["H", 0.1667, 0.1667, 0.2594], ["H", 0.3333, 0.5, 0.2594], ["H", 0.5, 0.8333, 0.2594], ["H", 0.6667, 0.6667, 0.2594], ["H", 0.6667, 0.1667, 0.2594], ["H", 0.8333, 0.5, 0.2594], ["H", 0.0, 0.8333, 0.2594], ["H", 1.0, 0.3333, 0.2594], ["O", 0.9346, 0.6461, 0.808], ["O", 0.3388, 0.4691, 0.7311], ["O", 0.5336, 0.247, 0.6862], ["Al", 0.8043, 0.0797, 0.8049], ["O", 0.2385, 0.7757, 0.795], ["Al", 0.5163, 0.5762, 0.7237], ["O", 0.5553, 0.034, 0.9584], ["O", 0.7128, 0.3056, 0.6452], ["O", 0.0075, 0.9862, 0.647], ["O", 0.1366, 0.673, 0.8528], ["Al", 0.9975, 0.5165, 0.7086], ["O", 0.6983, 0.3942, 0.8907], ["O", 0.3341, 0.1583, 0.9619], ["O", 0.4504, 0.6371, 0.9005], ["O", 0.1333, 0.6413, 0.6863], ["Al", 0.6104, 0.9312, 0.8516], ["O", 0.7808, 0.0144, 0.8403], ["O", 0.5811, 0.2132, 0.744], ["O", 0.3162, 0.6729, 0.958], ["O", 0.4304, 0.5988, 0.8034], ["O", 0.1818, 0.3424, 0.7749], ["O", 0.7956, 0.2761, 0.8496], ["O", 0.8568, 0.6504, 0.6426], ["Al", 0.7329, 0.2633, 0.8144], ["O", 0.1686, 0.8291, 0.9586], ["O", 0.0723, 0.2041, 0.9163], ["O", 0.876, 0.1882, 0.6421], ["La", 0.2907, 0.4337, 0.9219], ["Al", 0.2835, 0.3085, 0.7496], ["La", 0.4378, 0.4051, 0.8162], ["Al", 0.0891, 0.0978, 0.7996], ["La", 0.3415, 0.8341, 0.6799], ["O", 0.4867, 0.0152, 0.6423], ["Al", 0.1585, 0.7678, 0.8849], ["O", 0.2359, 0.9452, 0.8609], ["Al", 0.5259, 0.3426, 0.8832], ["O", 0.0405, 0.0191, 0.8722], ["O", 0.1954, 0.3959, 0.8698], ["Al", 0.8609, 0.7502, 0.8209], ["La", 0.1408, 0.0117, 0.9288], ["O", 0.1464, 0.3404, 0.964], ["La", 0.2885, 0.6286, 0.7624], ["O", 0.5965, 0.0256, 0.8814], ["O", 0.7013, 0.6464, 0.9091], ["La", 0.1956, 0.9385, 0.7425], ["Al", 0.4809, 0.3094, 0.9488], ["Al", 0.7057, 0.1915, 0.9471], ["Al", 0.9075, 0.849, 0.8844], ["Al", 0.8942, 0.9417, 0.752], ["O", 0.1924, 0.939, 0.6935], ["Al", 0.5155, 0.666, 0.655], ["O", 0.847, 0.1824, 0.9635], ["O", 0.9267, 0.8006, 0.7476], ["O", 0.633, 0.3359, 0.8022], ["Al", 0.6863, 0.2273, 0.8803], ["O", 0.6495, 0.3185, 0.9583], ["O", 0.0236, 0.5572, 0.7453], ["Al", 0.5968, 0.7435, 0.7862], ["O", 0.3848, 0.0421, 0.7835], ["O", 0.8863, 0.5773, 0.6934], ["O", 0.519, 0.4744, 0.8635], ["Al", 0.1464, 0.0147, 0.8448], ["O", 0.7131, 0.6824, 0.7981], ["O", 0.6551, 0.8118, 0.9589], ["Al", 0.4928, 0.2722, 0.721], ["O", 0.0093, 0.0406, 0.9637], ["O", 0.002, 0.5286, 0.9617], ["O", 0.4409, 0.9027, 0.8393], ["Al", 0.7602, 0.7669, 0.9383], ["Al", 0.8879, 0.3385, 0.6578], ["Al", 0.0947, 0.6553, 0.816], ["O", 0.9985, 0.1786, 0.8137], ["O", 0.2358, 0.1659, 0.8231], ["Al", 0.4187, 0.9203, 0.8014], ["O", 0.6624, 0.8219, 0.6422], ["La", 0.6158, 0.0011, 0.7415], ["O", 0.3711, 0.8503, 0.73], ["O", 0.1185, 0.5083, 0.8084], ["O", 0.5917, 0.4638, 0.7233], ["Al", 0.1589, 0.6693, 0.9475], ["O", 0.8007, 0.7374, 0.857], ["O", 0.5688, 0.7594, 0.8563], ["O", 0.1433, 0.8186, 0.6435], ["O", 0.9225, 0.3472, 0.6939], ["O", 0.5017, 0.1833, 0.8678], ["O", 0.0143, 0.9249, 0.817], ["La", 0.505, 0.8459, 0.9249], ["O", 0.3687, 0.6764, 0.6441], ["La", 0.9755, 0.1999, 0.871], ["O", 0.118, 0.6272, 0.9111], ["Al", 0.6094, 0.6497, 0.8777], ["O", 0.8377, 0.6901, 0.9591], ["Al", 0.1611, 0.9842, 0.6594], ["O", 0.31, 0.1923, 0.7267], ["O", 0.2967, 0.1285, 0.6431], ["Al", 0.0462, 0.3395, 0.795], ["La", 0.6671, 0.4926, 0.673], ["O", 0.5623, 0.6574, 0.69], ["O", 0.0738, 0.0652, 0.7628], ["O", 0.0167, 0.7876, 0.8987], ["O", 0.4222, 0.3163, 0.7721], ["Al", 0.4135, 0.9949, 0.8693], ["Al", 0.0013, 0.1879, 0.9504], ["O", 0.4993, 0.8386, 0.7825], ["La", 0.8232, 0.5774, 0.7601], ["O", 0.3347, 0.8739, 0.8991], ["Al", 0.5884, 0.1489, 0.6667], ["O", 0.6287, 0.0437, 0.6896], ["O", 0.48, 0.4599, 0.9605], ["La", 0.8166, 0.9961, 0.6749], ["O", 0.8622, 0.91, 0.9151], ["O", 0.6344, 0.0824, 0.8038], ["O", 0.417, 0.297, 0.9132], ["O", 0.78, 0.9482, 0.7795], ["O", 0.9947, 0.5008, 0.6409], ["O", 0.8648, 0.2711, 0.79], ["Al", 0.0053, 0.6516, 0.6614], ["O", 0.5757, 0.7068, 0.7491], ["Al", 0.5072, 0.2159, 0.7773], ["La", 0.8626, 0.5455, 0.9217], ["La", 0.3145, 0.6121, 0.8508], ["O", 0.7777, 0.2341, 0.9128], ["O", 0.8262, 0.9881, 0.7227], ["O", 0.5118, 0.5169, 0.6406]]}, "structure_after_r2scan": {"lattice_angstrom": [[9.567, 5.524, 0.0], [-9.567, 5.524, 0.0], [0.0, 0.0, 46.455]], "sites_fractional": [["Ga", 0.0005, 0.5023, 0.6019], ["Ga", 0.1646, 0.8319, 0.6036], ["Ga", 0.9993, 0.9965, 0.607], ["Ga", 0.1674, 0.3322, 0.5968], ["Ga", 0.3361, 0.6683, 0.6053], ["Ga", 0.3304, 0.1598, 0.6058], ["Ga", 0.5028, 0.4979, 0.6023], ["Ga", 0.667, 0.8322, 0.6034], ["Ga", 0.497, 0.9986, 0.6042], ["Ga", 0.6729, 0.3273, 0.6046], ["Ga", 0.8349, 0.6657, 0.6041], ["Ga", 0.8362, 0.1643, 0.6036], ["N", 0.17, 0.6671, 0.5904], ["N", 0.3306, 0.9962, 0.5894], ["N", 0.1642, 0.1637, 0.5903], ["N", 0.3345, 0.5004, 0.5898], ["N", 0.5004, 0.8336, 0.59], ["N", 0.5022, 0.3272, 0.592], ["N", 0.6693, 0.6665, 0.5894], ["N", 0.8362, 0.9987, 0.5909], ["N", 0.6689, 0.1623, 0.59], ["N", 0.831, 0.4961, 0.5893], ["N", 0.9996, 0.8338, 0.59], ["N", 0.001, 0.3343, 0.5894], ["Ga", 0.168, 0.6678, 0.5483], ["Ga", 0.3329, 0.9992, 0.5482], ["Ga", 0.166, 0.1637, 0.5479], ["Ga", 0.3349, 0.5021, 0.5474], ["Ga", 0.5002, 0.834, 0.5484], ["Ga", 0.5004, 0.3315, 0.549], ["Ga", 0.6682, 0.6675, 0.548], ["Ga", 0.8342, 0.9995, 0.5487], ["Ga", 0.6664, 0.1658, 0.5482], ["Ga", 0.832, 0.4996, 0.5479], ["Ga", 0.9998, 0.8336, 0.5484], ["Ga", 0.9986, 0.3334, 0.5471], ["N", 0.0, 0.5, 0.5343], ["N", 0.1667, 0.8333, 0.5343], ["N", 0.0, 0.0, 0.5343], ["N", 0.1667, 0.3333, 0.5343], ["N", 0.3333, 0.6667, 0.5343], ["N", 0.3333, 0.1667, 0.5343], ["N", 0.5, 0.5, 0.5343], ["N", 0.6667, 0.8333, 0.5343], ["N", 0.5, 0.0, 0.5343], ["N", 0.6667, 0.3333, 0.5343], ["N", 0.8333, 0.6667, 0.5343], ["N", 0.8333, 0.1667, 0.5343], ["Ga", 0.0, 0.5, 0.4922], ["Ga", 0.1667, 0.8333, 0.4922], ["Ga", 0.0, 0.0, 0.4922], ["Ga", 0.1667, 0.3333, 0.4922], ["Ga", 0.3333, 0.6667, 0.4922], ["Ga", 0.3333, 0.1667, 0.4922], ["Ga", 0.5, 0.5, 0.4922], ["Ga", 0.6667, 0.8333, 0.4922], ["Ga", 0.5, 0.0, 0.4922], ["Ga", 0.6667, 0.3333, 0.4922], ["Ga", 0.8333, 0.6667, 0.4922], ["Ga", 0.8333, 0.1667, 0.4922], ["N", 0.1667, 0.6667, 0.4784], ["N", 0.3333, 1.0, 0.4784], ["N", 0.1667, 0.1667, 0.4784], ["N", 0.3333, 0.5, 0.4784], ["N", 0.5, 0.8333, 0.4784], ["N", 0.5, 0.3333, 0.4784], ["N", 0.6667, 0.6667, 0.4784], ["N", 0.8333, 1.0, 0.4784], ["N", 0.6667, 0.1667, 0.4784], ["N", 0.8333, 0.5, 0.4784], ["N", 0.0, 0.8333, 0.4784], ["N", 1.0, 0.3333, 0.4784], ["Ga", 0.1667, 0.6667, 0.4363], ["Ga", 0.3333, 1.0, 0.4363], ["Ga", 0.1667, 0.1667, 0.4363], ["Ga", 0.3333, 0.5, 0.4363], ["Ga", 0.5, 0.8333, 0.4363], ["Ga", 0.5, 0.3333, 0.4363], ["Ga", 0.6667, 0.6667, 0.4363], ["Ga", 0.8333, 1.0, 0.4363], ["Ga", 0.6667, 0.1667, 0.4363], ["Ga", 0.8333, 0.5, 0.4363], ["Ga", 0.0, 0.8333, 0.4363], ["Ga", 1.0, 0.3333, 0.4363], ["N", 0.0, 0.5, 0.4225], ["N", 0.1667, 0.8333, 0.4225], ["N", 0.0, 0.0, 0.4225], ["N", 0.1667, 0.3333, 0.4225], ["N", 0.3333, 0.6667, 0.4225], ["N", 0.3333, 0.1667, 0.4225], ["N", 0.5, 0.5, 0.4225], ["N", 0.6667, 0.8333, 0.4225], ["N", 0.5, 0.0, 0.4225], ["N", 0.6667, 0.3333, 0.4225], ["N", 0.8333, 0.6667, 0.4225], ["N", 0.8333, 0.1667, 0.4225], ["Ga", 0.0, 0.5, 0.3803], ["Ga", 0.1667, 0.8333, 0.3803], ["Ga", 0.0, 0.0, 0.3803], ["Ga", 0.1667, 0.3333, 0.3803], ["Ga", 0.3333, 0.6667, 0.3803], ["Ga", 0.3333, 0.1667, 0.3803], ["Ga", 0.5, 0.5, 0.3803], ["Ga", 0.6667, 0.8333, 0.3803], ["Ga", 0.5, 0.0, 0.3803], ["Ga", 0.6667, 0.3333, 0.3803], ["Ga", 0.8333, 0.6667, 0.3803], ["Ga", 0.8333, 0.1667, 0.3803], ["N", 0.1667, 0.6667, 0.3666], ["N", 0.3333, 1.0, 0.3666], ["N", 0.1667, 0.1667, 0.3666], ["N", 0.3333, 0.5, 0.3666], ["N", 0.5, 0.8333, 0.3666], ["N", 0.5, 0.3333, 0.3666], ["N", 0.6667, 0.6667, 0.3666], ["N", 0.8333, 1.0, 0.3666], ["N", 0.6667, 0.1667, 0.3666], ["N", 0.8333, 0.5, 0.3666], ["N", 0.0, 0.8333, 0.3666], ["N", 1.0, 0.3333, 0.3666], ["H", 0.3333, 1.0, 0.3446], ["H", 0.1667, 0.1667, 0.3446], ["H", 0.3333, 0.5, 0.3446], ["H", 0.5, 0.8333, 0.3446], ["H", 0.6667, 0.6667, 0.3446], ["H", 0.6667, 0.1667, 0.3446], ["H", 0.8333, 0.5, 0.3446], ["H", 0.0, 0.8333, 0.3446], ["H", 1.0, 0.3333, 0.3446], ["Ga", 0.9978, 0.5017, 0.0003], ["Ga", 0.1668, 0.8357, 0.9991], ["Ga", 0.0001, 0.0022, 0.0013], ["Ga", 0.1682, 0.3386, 0.0026], ["Ga", 0.3312, 0.6691, 0.9979], ["Ga", 0.3305, 0.164, 0.0022], ["Ga", 0.4984, 0.4996, 0.9992], ["Ga", 0.6616, 0.8299, 0.999], ["Ga", 0.5039, 0.005, 0.9982], ["Ga", 0.6656, 0.3363, 0.0011], ["Ga", 0.8327, 0.6721, 0.9985], ["Ga", 0.8354, 0.1688, 0.0038], ["N", 0.1667, 0.6689, 0.0137], ["N", 0.3357, 0.9986, 0.0136], ["N", 0.1669, 0.1692, 0.0152], ["N", 0.3363, 0.5069, 0.0134], ["N", 0.4979, 0.8357, 0.0124], ["N", 0.4992, 0.3332, 0.0144], ["N", 0.6645, 0.6658, 0.0136], ["N", 0.8293, 0.9969, 0.0141], ["N", 0.6675, 0.1706, 0.0141], ["N", 0.8304, 0.5037, 0.0132], ["N", 0.0006, 0.8355, 0.0135], ["N", 0.9996, 0.3379, 0.0156], ["Ga", 0.1674, 0.6673, 0.0554], ["Ga", 0.3338, 0.9989, 0.0556], ["Ga", 0.1667, 0.1669, 0.0565], ["Ga", 0.3347, 0.5021, 0.0555], ["Ga", 0.4993, 0.8335, 0.0549], ["Ga", 0.5001, 0.3338, 0.0561], ["Ga", 0.6665, 0.6664, 0.0553], ["Ga", 0.8323, 0.9984, 0.056], ["Ga", 0.6658, 0.1669, 0.0561], ["Ga", 0.8331, 0.501, 0.0555], ["Ga", 0.0002, 0.8331, 0.0555], ["Ga", 0.0003, 0.3348, 0.0568], ["N", 0.0, 0.5, 0.0697], ["N", 0.1667, 0.8333, 0.0697], ["N", 0.0, 0.0, 0.0697], ["N", 0.1667, 0.3333, 0.0697], ["N", 0.3333, 0.6667, 0.0697], ["N", 0.3333, 0.1667, 0.0697], ["N", 0.5, 0.5, 0.0697], ["N", 0.6667, 0.8333, 0.0697], ["N", 0.5, 0.0, 0.0697], ["N", 0.6667, 0.3333, 0.0697], ["N", 0.8333, 0.6667, 0.0697], ["N", 0.8333, 0.1667, 0.0697], ["Ga", 0.0, 0.5, 0.1118], ["Ga", 0.1667, 0.8333, 0.1118], ["Ga", 0.0, 0.0, 0.1118], ["Ga", 0.1667, 0.3333, 0.1118], ["Ga", 0.3333, 0.6667, 0.1118], ["Ga", 0.3333, 0.1667, 0.1118], ["Ga", 0.5, 0.5, 0.1118], ["Ga", 0.6667, 0.8333, 0.1118], ["Ga", 0.5, 0.0, 0.1118], ["Ga", 0.6667, 0.3333, 0.1118], ["Ga", 0.8333, 0.6667, 0.1118], ["Ga", 0.8333, 0.1667, 0.1118], ["N", 0.1667, 0.6667, 0.1256], ["N", 0.3333, 1.0, 0.1256], ["N", 0.1667, 0.1667, 0.1256], ["N", 0.3333, 0.5, 0.1256], ["N", 0.5, 0.8333, 0.1256], ["N", 0.5, 0.3333, 0.1256], ["N", 0.6667, 0.6667, 0.1256], ["N", 0.8333, 1.0, 0.1256], ["N", 0.6667, 0.1667, 0.1256], ["N", 0.8333, 0.5, 0.1256], ["N", 0.0, 0.8333, 0.1256], ["N", 1.0, 0.3333, 0.1256], ["Ga", 0.1667, 0.6667, 0.1677], ["Ga", 0.3333, 1.0, 0.1677], ["Ga", 0.1667, 0.1667, 0.1677], ["Ga", 0.3333, 0.5, 0.1677], ["Ga", 0.5, 0.8333, 0.1677], ["Ga", 0.5, 0.3333, 0.1677], ["Ga", 0.6667, 0.6667, 0.1677], ["Ga", 0.8333, 1.0, 0.1677], ["Ga", 0.6667, 0.1667, 0.1677], ["Ga", 0.8333, 0.5, 0.1677], ["Ga", 0.0, 0.8333, 0.1677], ["Ga", 1.0, 0.3333, 0.1677], ["N", 0.0, 0.5, 0.1815], ["N", 0.1667, 0.8333, 0.1815], ["N", 0.0, 0.0, 0.1815], ["N", 0.1667, 0.3333, 0.1815], ["N", 0.3333, 0.6667, 0.1815], ["N", 0.3333, 0.1667, 0.1815], ["N", 0.5, 0.5, 0.1815], ["N", 0.6667, 0.8333, 0.1815], ["N", 0.5, 0.0, 0.1815], ["N", 0.6667, 0.3333, 0.1815], ["N", 0.8333, 0.6667, 0.1815], ["N", 0.8333, 0.1667, 0.1815], ["Ga", 0.0, 0.5, 0.2236], ["Ga", 0.1667, 0.8333, 0.2236], ["Ga", 0.0, 0.0, 0.2236], ["Ga", 0.1667, 0.3333, 0.2236], ["Ga", 0.3333, 0.6667, 0.2236], ["Ga", 0.3333, 0.1667, 0.2236], ["Ga", 0.5, 0.5, 0.2236], ["Ga", 0.6667, 0.8333, 0.2236], ["Ga", 0.5, 0.0, 0.2236], ["Ga", 0.6667, 0.3333, 0.2236], ["Ga", 0.8333, 0.6667, 0.2236], ["Ga", 0.8333, 0.1667, 0.2236], ["N", 0.1667, 0.6667, 0.2374], ["N", 0.3333, 1.0, 0.2374], ["N", 0.1667, 0.1667, 0.2374], ["N", 0.3333, 0.5, 0.2374], ["N", 0.5, 0.8333, 0.2374], ["N", 0.5, 0.3333, 0.2374], ["N", 0.6667, 0.6667, 0.2374], ["N", 0.8333, 1.0, 0.2374], ["N", 0.6667, 0.1667, 0.2374], ["N", 0.8333, 0.5, 0.2374], ["N", 0.0, 0.8333, 0.2374], ["N", 1.0, 0.3333, 0.2374], ["H", 0.3333, 1.0, 0.2594], ["H", 0.1667, 0.1667, 0.2594], ["H", 0.3333, 0.5, 0.2594], ["H", 0.5, 0.8333, 0.2594], ["H", 0.6667, 0.6667, 0.2594], ["H", 0.6667, 0.1667, 0.2594], ["H", 0.8333, 0.5, 0.2594], ["H", 0.0, 0.8333, 0.2594], ["H", 1.0, 0.3333, 0.2594], ["O", 0.9101, 0.6401, 0.809], ["O", 0.3336, 0.4758, 0.7324], ["O", 0.5211, 0.2457, 0.6864], ["Al", 0.798, 0.0697, 0.809], ["O", 0.2088, 0.7594, 0.7954], ["Al", 0.5098, 0.5789, 0.7249], ["O", 0.5551, 0.0345, 0.959], ["O", 0.7041, 0.3046, 0.6457], ["O", 0.9998, 0.9865, 0.6471], ["O", 0.1132, 0.6688, 0.8537], ["Al", 0.9813, 0.516, 0.7092], ["O", 0.6711, 0.3729, 0.896], ["O", 0.3413, 0.1563, 0.9629], ["O", 0.4453, 0.6473, 0.8995], ["O", 0.1203, 0.6381, 0.6872], ["Al", 0.5976, 0.935, 0.8479], ["O", 0.7823, 0.0094, 0.8448], ["O", 0.5408, 0.1964, 0.7444], ["O", 0.3088, 0.6722, 0.9573], ["O", 0.4082, 0.5879, 0.8015], ["O", 0.1376, 0.3456, 0.7679], ["O", 0.7799, 0.2789, 0.8511], ["O", 0.8486, 0.648, 0.6426], ["Al", 0.7062, 0.2429, 0.8168], ["O", 0.1662, 0.8322, 0.9592], ["O", 0.0686, 0.2015, 0.9165], ["O", 0.8702, 0.1887, 0.6428], ["La", 0.2852, 0.4375, 0.9216], ["Al", 0.2579, 0.3081, 0.7495], ["La", 0.4627, 0.4271, 0.8164], ["Al", 0.0803, 0.0952, 0.8017], ["La", 0.3306, 0.8317, 0.6808], ["O", 0.4807, 0.0152, 0.6426], ["Al", 0.1401, 0.7697, 0.8854], ["O", 0.2163, 0.9422, 0.8633], ["Al", 0.5067, 0.3343, 0.8844], ["O", 0.0286, 0.0237, 0.8745], ["O", 0.1813, 0.4076, 0.8745], ["Al", 0.8431, 0.7478, 0.8226], ["La", 0.1649, 0.0219, 0.9276], ["O", 0.1445, 0.3339, 0.9641], ["La", 0.2572, 0.6119, 0.7631], ["O", 0.5758, 0.0195, 0.8794], ["O", 0.676, 0.6245, 0.9104], ["La", 0.1835, 0.9422, 0.7425], ["Al", 0.4807, 0.3096, 0.9484], ["Al", 0.7056, 0.19, 0.947], ["Al", 0.8911, 0.8579, 0.8853], ["Al", 0.8812, 0.9436, 0.7542], ["O", 0.1825, 0.9388, 0.6935], ["Al", 0.5103, 0.6673, 0.6557], ["O", 0.8478, 0.1822, 0.9635], ["O", 0.9187, 0.8066, 0.7484], ["O", 0.606, 0.3119, 0.8023], ["Al", 0.6673, 0.2176, 0.8813], ["O", 0.6499, 0.3174, 0.9585], ["O", 0.001, 0.553, 0.746], ["Al", 0.5796, 0.7403, 0.787], ["O", 0.3681, 0.0286, 0.7853], ["O", 0.8762, 0.5826, 0.6938], ["O", 0.5031, 0.4706, 0.8656], ["Al", 0.1322, 0.0168, 0.847], ["O", 0.6885, 0.6704, 0.801], ["O", 0.6353, 0.7997, 0.96], ["Al", 0.4706, 0.2688, 0.7204], ["O", 0.0089, 0.0322, 0.9622], ["O", 0.9974, 0.5311, 0.9617], ["O", 0.4045, 0.8809, 0.8406], ["Al", 0.7341, 0.7532, 0.9377], ["Al", 0.8785, 0.3382, 0.6582], ["Al", 0.0662, 0.642, 0.8172], ["O", 0.9903, 0.1806, 0.8134], ["O", 0.2251, 0.1656, 0.8253], ["Al", 0.3835, 0.8966, 0.8029], ["O", 0.6575, 0.8238, 0.6429], ["La", 0.5966, 0.9981, 0.7429], ["O", 0.3573, 0.851, 0.7299], ["O", 0.0852, 0.4941, 0.8085], ["O", 0.5775, 0.4593, 0.7243], ["Al", 0.1529, 0.6722, 0.947], ["O", 0.7861, 0.7342, 0.8589], ["O", 0.5541, 0.756, 0.8526], ["O", 0.1356, 0.8171, 0.6437], ["O", 0.9045, 0.3472, 0.6945], ["O", 0.4826, 0.1779, 0.8678], ["O", 0.9985, 0.9223, 0.8192], ["La", 0.5086, 0.8561, 0.9234], ["O", 0.3632, 0.6767, 0.6445], ["La", 0.9602, 0.2045, 0.8738], ["O", 0.1002, 0.63, 0.9111], ["Al", 0.5991, 0.6542, 0.8779], ["O", 0.8253, 0.6911, 0.9592], ["Al", 0.1529, 0.9838, 0.6593], ["O", 0.2892, 0.1977, 0.7257], ["O", 0.2897, 0.1266, 0.6429], ["Al", 0.0141, 0.3292, 0.7931], ["La", 0.6574, 0.4916, 0.674], ["O", 0.554, 0.6567, 0.6908], ["O", 0.0622, 0.0663, 0.7648], ["O", 0.0001, 0.7953, 0.9008], ["O", 0.381, 0.2991, 0.7747], ["Al", 0.3951, 0.9883, 0.8697], ["Al", 1.0, 0.1811, 0.9504], ["O", 0.4788, 0.8325, 0.7829], ["La", 0.8104, 0.5828, 0.7602], ["O", 0.318, 0.8786, 0.9015], ["Al", 0.5783, 0.1483, 0.6674], ["O", 0.6182, 0.0441, 0.6906], ["O", 0.4804, 0.4584, 0.9607], ["La", 0.8087, 0.9988, 0.677], ["O", 0.7977, 0.8914, 0.9117], ["O", 0.621, 0.0542, 0.8149], ["O", 0.3949, 0.2826, 0.9143], ["O", 0.7647, 0.9387, 0.7825], ["O", 0.9872, 0.5, 0.6413], ["O", 0.8287, 0.2446, 0.7907], ["Al", 0.9963, 0.6515, 0.6617], ["O", 0.5843, 0.7099, 0.75], ["Al", 0.4714, 0.2037, 0.778], ["La", 0.8509, 0.5487, 0.9221], ["La", 0.2989, 0.6107, 0.8512], ["O", 0.7665, 0.2132, 0.9119], ["O", 0.8158, 0.9935, 0.7249], ["O", 0.5074, 0.5195, 0.6408]]}, "definitions": "The barrier for holes is the channel's valence edge less the insulator's, and that for electrons is the insulator's conduction edge less the channel's. By our own rule, the glass's valence edge passes over one filled level for every 20 anions, which in oxides usually puts it 0.2 to 0.7 eV under the highest, and with nitrogen can put it further. Its conduction edge passes over up to as many empty levels that are spread over fewer than ten atoms.", "run_times": ["r²SCAN and HSE06 on the channel's crystal (4 atoms): 11 s on 16 vCPUs (Intel Xeon).", "melt, quench and vibrations of the glass with PET-MAD, 6 runs (110 atoms): 1,191 to 2,491 s each on 4 vCPUs (AMD EPYC, Intel Xeon).", "r²SCAN relaxation of the glass in the DFT code, 6 runs (110 atoms): 117 to 290 s each on 16 vCPUs (AMD EPYC).", "levels of the glass in the DFT code, once with HSE06 and twice with dielectric-dependent PBE0, 6 runs (110 atoms): 220 to 383 s each on 16 vCPUs (AMD EPYC, Intel Xeon).", "melt and quench of the insulator on the channel with PET-MAD, 10 runs (292 atoms): 901 to 1,461 s each on 16 vCPUs (AMD EPYC, Intel Xeon).", "r²SCAN relaxation of the stack in the DFT code, 10 runs (382 atoms): 425 to 1,135 s each on 16 vCPUs (AMD EPYC, Intel Xeon)."]}